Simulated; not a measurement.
{"material": "amorphous Ga₂₉As₂₁Ge₁₁Se₃₉", "nominal_atomic_percent": {"As": 21.0, "Ga": 29.0, "Ge": 11.0, "Se": 39.0}, "how_its_cells_were_made": "A learned potential (a NEP) cooled 6 melts of about 100 atoms (starting temperature 1200 K) at 0.7 K/ps, under 0.3 GPa, and another, PET-MAD, annealed them. VASP, in r²SCAN+rVV10 without spin, then relaxed each glass's atoms and volume at 0 K. The melts were cooled under a load, which was chosen to bring six trial glasses near their measured densities. So fast a quench leaves more disorder than a real glass has, and the composition may really crystallise or unmix.", "cells": 6, "density": {"method": "The volume that VASP's r²SCAN+rVV10 gave after the learned potential's quench.", "known_error": "It was about 4% under the measured density in 32 chalcogenide glasses and films.", "g_per_cm3": 4.87}, "thermal_conductivity": {"method": "Calculated by the harmonic theory of Allen and Feldman, in r²SCAN+rVV10 without spin, by our plane-wave PAW DFT code. That relaxed each cell's atoms again at its volume, to 0.003 eV/Å, and found its force constants by perturbation theory, at 420 eV and Γ. They were interpolated to 4×4×4 wavevectors, with the long-ranged forces of the Born charges. Those forces are left out in cell 1, where the filled and empty levels at that k-point, which may be a defect's, lie within 0.5 eV, and the levels there are smeared by 0.05 eV. A mode's diffusivity sums its couplings to the others by the heat flux, and we gave that sum's delta function a Gaussian's standard deviation of 0.5 to 0.52 meV, which is four spacings of the lower half of the modes. The modes have Bose–Einstein statistics, and the structure is frozen at every temperature. Anharmonicity, the long free paths of sound waves, any electrons' heat and a film's interfaces are left out.", "known_error": "It usually reads low, and it failed its check on changes. For about 35 chalcogenide glasses and films at room temperature, it gave a median of about 0.75 of the measured value, and 0.6 to 1.15 for eight in ten. Most bulk selenides read about 0.7, as did Ge₂Sb₂Te₅, the best-measured film, while one laboratory's films and two Te-rich glasses mostly read high. It followed the changes among bulk Ge–Ga–Se glasses, but among like tellurides it did worse than assuming none. Other temperatures are unchecked, and many such glasses soften or crystallise below 600 K.", "numerical_tests": "In tests on about ten chalcogenide cells, another k-point moved the value at 300 K by up to 4%, and the recommended 500 eV by about 1% at most. Leaving out the Born charges' forces lowered it by 2 to 6%. VASP's force constants, with our own sum, gave 7% more in one cell. Twice the atoms moved GeSe₂'s by −1 ± 3%.", "at_300_k_w_per_m_k": 0.234, "its_standard_error_over_the_cells": 0.009, "by_cell_at_300_k_w_per_m_k": {"1": 0.22, "2": 0.212, "3": 0.269, "4": 0.223, "5": 0.227, "6": 0.253}, "thermal_diffusivity_at_300_k_mm2_per_s": 0.152, "by_temperature_w_per_m_k": {"100 K": 0.199, "150 K": 0.219, "200 K": 0.227, "250 K": 0.231, "300 K": 0.234, "400 K": 0.236, "500 K": 0.238, "600 K": 0.238}}, "minimum_thermal_conductivity": {"method": "Cahill and Pohl's formula, for comparison, with the speeds of sound from Voigt's averages of VASP's r²SCAN+rVV10 elastic constants. For those a learned potential proposed how the ions follow a strain.", "known_error": "It reads high. For about 35 chalcogenides, the value at 300 K was a median 1.3 times the measured one, and 1.1 to 2.1 for eight in ten. Such cells' Young's moduli average about 14% under the measured ones, so the speeds are probably a little low.", "longitudinal_and_transverse_speeds_km_per_s": [3.3, 1.87], "at_300_k_w_per_m_k": 0.44, "at_high_temperature_w_per_m_k": 0.45}, "thermodynamics": {"method": "Our harmonic sums over the same r²SCAN+rVV10 modes of our DFT code, at constant volume.", "known_error": "They weren't checked against measurements. They leave out anharmonicity, expansion, the glass transition and the configurational entropy.", "heat_capacity_j_per_g_k": {"100 K": 0.221, "150 K": 0.271, "200 K": 0.295, "250 K": 0.308, "300 K": 0.315, "400 K": 0.323, "500 K": 0.327, "600 K": 0.329}, "vibrational_entropy_at_300_k_j_per_k_and_mole_of_atoms": 37.2, "zero_point_energy_mev_per_atom": 28.9}, "vibrations": {"method": "Our sums over the same harmonic r²SCAN+rVV10 modes and Allen–Feldman diffusivities of our DFT code, with the cells pooled. A participation ratio is 1 where all atoms share a mode's energy equally.", "known_error": "They weren't checked against measurements. In four cells of various glasses, VASP's wavenumbers agreed within about 5 cm⁻¹ (root mean square). So small a cell describes the lowest band poorly, and overstates a localised mode's participation ratio.", "columns": ["per cent of the modes", "their mean diffusivity in mm²/s", "per cent of the conductivity at 300 K", "their mean participation ratio at Γ", "per cent of the infrared intensity at Γ, by the Born charges of cells 2, 3, 4, 5 and 6"], "by_wavenumber_per_cm": {"0 to 20": [0.5, 1.421, 5.1, 0.12, 0.0], "20 to 40": [3.9, 0.501, 13.6, 0.42, 0.4], "40 to 60": [8.2, 0.312, 17.7, 0.49, 1.4], "60 to 80": [11.0, 0.25, 18.9, 0.51, 2.3], "80 to 100": [10.5, 0.2, 14.3, 0.53, 2.5], "100 to 120": [8.3, 0.148, 8.4, 0.48, 3.0], "120 to 140": [4.3, 0.087, 2.5, 0.34, 2.8], "140 to 160": [4.6, 0.075, 2.3, 0.26, 3.7], "160 to 180": [6.4, 0.075, 3.2, 0.29, 7.3], "180 to 200": [7.0, 0.067, 3.1, 0.29, 11.5], "200 to 220": [7.2, 0.056, 2.6, 0.28, 14.9], "220 to 240": [8.7, 0.062, 3.4, 0.29, 19.5], "240 to 260": [7.9, 0.056, 2.7, 0.26, 13.5], "260 to 280": [7.0, 0.044, 1.9, 0.19, 10.9], "280 to 300": [3.5, 0.022, 0.5, 0.1, 5.2], "300 to 320": [0.9, 0.007, 0.0, 0.04, 0.9], "320 to 340": [0.1, 0.0, 0.0, 0.03, 0.1]}}, "dielectric_response": {"method": "Perturbation theory in r²SCAN+rVV10 by our DFT code, on one shifted k-point, with the ions' part from the harmonic modes at Γ. One soft mode can dominate that part in a cell, so these are medians over cells 2, 3, 4, 5 and 6.", "known_error": "These weren't checked against measurements, and defect levels in a quenched cell's gap can inflate them. In 99 chalcogenide cells the electronic constant was a median 6% above that of a method in VASP, and the static one 9%. In cells 2, 3, 4, 5 and 6, the program warned that the k-points may be too few for this response.", "electronic_dielectric_constant": 9.33, "static_dielectric_constant": 14.1, "mean_born_charges_e": {"As": -0.58, "Ga": 2.4, "Ge": 1.78, "Se": -1.93}}, "run_times": ["r²SCAN+rVV10 relaxation, perturbation theory and Allen–Feldman sums in our DFT code (100 atoms): 2,758 s on 16 vCPUs (AMD EPYC).", "r²SCAN+rVV10 relaxation, perturbation theory with a field and Allen–Feldman sums in our DFT code, 5 runs (100 atoms): 2,842 to 3,251 s each on 16 vCPUs (AMD EPYC)."]}